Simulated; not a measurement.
{"formula": "K2Cu3P4O12F4", "space_group": "P2_1/c", "property": "magnetic ordering temperature, exchange couplings and magnons", "method": {"name": "r²SCAN+U (U = 3 eV on Cu) fit to collinear orders' energies, with a classical Monte Carlo", "program": "The DFT code and UppASD 6.0.2", "known_error": "Our tests had too few crystals with such spins to give its error."}, "notes": ["These values belong to the calculated collinear order, which may well not be the real one, and another order would have others.", "The couplings are from the energies of collinear orders, with the relaxed crystal held. 14 runs were made, in cells of up to 100 atoms. The k-meshes have 8 to 16 points.", "Without a U, this fit gave KCuF₃ five times its measured temperature, so with spins on Cu its temperatures may be far too high.", "The model leaves out anisotropy, which can hold a collinear order against a small gain.", "The Curie–Weiss temperature is much rougher than an ordering temperature, and can have the wrong sign where couplings compete.", "A coupling's neighbours are the number of such pairs that an atom of its first site has, on average.", "With the same couplings, quantum spins S would have mean-field and Curie–Weiss temperatures (S + 1)/S times as large as these classical ones.", "With a U the couplings and magnons may still be too strong. Classical spins order too low, which can hide that in the temperature.", "An element's sites are numbered as they come in the structure.", "The remaining notes are on the crystal's structure and ground state.", "In our tests on ten oxides and oxychlorides of divalent Cu, the gap in r²SCAN with a U missed measured ones by 0.4 eV on average, and was from 1.0 too narrow to 0.4 too wide.", "r²SCAN+U can choose the wrong magnetic order, or give one to a crystal that really has none."], "caution": "Some of these results are doubtful; see the notes after them.", "values": {"curie_temperature_K": null, "mean_field_temperature_K": null, "curie_weiss_temperature_K": -9.4, "model_keeps_the_order": false, "magnon_bandwidth_meV": null, "mean_spins_with_what_they_induce_μB": {"Cu1": 1.0, "Cu2": 1.0}, "chief_couplings": [{"pair": "Cu1–Cu2", "distance_Å": 3.61, "neighbours": 2, "spins": "opposed", "J_meV": 0.04}, {"pair": "Cu1–Cu2", "distance_Å": 3.69, "neighbours": 2, "spins": "opposed", "J_meV": -1.82}, {"pair": "Cu2–Cu2", "distance_Å": 4.76, "neighbours": 2, "spins": "parallel", "J_meV": 0.15}, {"pair": "Cu2–Cu2", "distance_Å": 5.12, "neighbours": 2, "spins": "parallel", "J_meV": 0.3}, {"pair": "Cu2–Cu2", "distance_Å": 5.2, "neighbours": 1, "spins": "parallel", "J_meV": -0.05}, {"pair": "Cu1–Cu1", "distance_Å": 5.12, "neighbours": 2, "spins": "parallel", "J_meV": -0.93}]}, "structure": {"cell": {"a": 11.337, "b": 5.119, "c": 13.83, "beta": 127.21}, "sites": [["K", "4e", 0.3096, 0.0241, 0.9712], ["Cu", "2a", 0, 0, 0], ["Cu", "4e", 0.2831, 0.5117, 0.1742], ["P", "4e", 0.0253, 0.5043, 0.8893], ["P", "4e", 0.4318, 0.0137, 0.3147], ["O", "4e", 0.0712, 0.7155, 0.4313], ["O", "4e", 0.1023, 0.1871, 0.497], ["O", "4e", 0.1374, 0.5493, 0.2042], ["O", "4e", 0.3192, 0.5961, 0.6889], ["O", "4e", 0.4085, 0.2026, 0.829], ["O", "4e", 0.4073, 0.0564, 0.6261], ["F", "4e", 0.0976, 0.0569, 0.3248], ["F", "4e", 0.4046, 0.641, 0.8994]], "relaxed_in": "r²SCAN+U (U = 3 eV on Cu)", "starting_structure": "a measured one from the Crystallography Open Database"}, "ground_state": {"method": "r²SCAN+U", "program": "dft", "energy_above_hull_meV_per_atom": 0, "magnetic_order": "ferrimagnetic", "kind_of_order_is_decided_in_this_method": false}, "notes_on_the_results": {"notes": ["They are fitted to E = −Σ J e·e over pairs of unit vectors, so a positive J favours parallel spins. There are 8 couplings, out to 6.9 Å, which take in those of longer bonds. Of the couplings, 2 are too small to tell from none, and taken as none. The fit misses the energies by 0.00 meV per spin, where those energies span 2.8 meV per spin. One of the orders lies 0.20 meV per spin below the calculated order.", "All of one atom's couplings add up to: Cu1 +1.70, Cu2 +2.62 meV. In such a sum each counts as positive where it favours this order. In the model, parallel spins lie 2.4 meV per spin above this order, with the structure held.", "Cooled in UppASD, the model ends in a spiral or canted state, 0.24 meV per spin below this order. That gain is 17.2% of the cooled state's energy. In that state the Cu1–Cu1 pairs at 5.12 Å that are parallel in this order have a mean cosine of −0.74, and the Cu2–Cu2 pairs at 5.12 Å that are parallel in this order have a mean cosine of −0.10.", "In a classical Monte Carlo (UppASD) the cooled state orders at 0.65 K, against 14 K in mean field. Since that state isn't the collinear order that was calculated, neither of its temperatures is given as a value. In one direction its order has next to no stiffness, since its layers or chains are hardly coupled or since couplings cancel, and a lone layer or chain of such spins never quite orders. So the Monte Carlo's figure is only an estimate: the temperature at which the order spreads across the finite sample that was simulated, or across one of its layers. Whether and where the real crystal orders would depend on its anisotropy and on quantum fluctuations, which are left out. In a ferrimagnet the Curie–Weiss temperature describes only the susceptibility far above the transition, and says little about the transition itself.", "The remaining notes are on the crystal's structure and ground state.", "The magnetic order is undecided, since the lowest states are too close to rank with confidence.", "The gap depends on the order: in r²SCAN+U and on the same k-points, another state, with opposed spins and no net moment, has a gap that is 0.19 eV wider."]}, "run_times": {"this_property": ["r²SCAN+U single point, 14 runs (spin-polarised): from 18 s (50 atoms, 16 k-points) to 67 s (100 atoms, 8 k-points) on 16 vCPUs (AMD EPYC), summing to 7.8 min.", "UppASD, classical Heisenberg Monte Carlo temperature scan with the model's ground state (6 spins and 20 couplings per cell, supercells of some thousands of spins): 3.1 min on 16 vCPUs (AMD EPYC).", "Together these used 2.9 vCPU-hours."]}}